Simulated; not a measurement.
{"formula": "BaReF8", "space_group": "P4/nmm", "property": "electric field gradients and quadrupole couplings", "method": {"name": "r²SCAN", "program": "dft", "known_error": "In our tests on 74 crystals, none a known magnet or with a U, 83 quadrupole couplings lay typically 10% from the measured ones, but small ones can be far off, and in four salts with nearly degenerate d orbitals Fe's Mössbauer splittings were mostly 1.6 to 3 times too large."}, "notes": ["The gradients are for atoms at rest. Vzz is the tensor's principal value of largest size. A coupling is the size of eQVzz/h, for the isotope's tabulated quadrupole moment Q (Stone, IAEA, INDC(NDS)-0833, 2021). A site's number counts its element's sites in the structure's order. The gradients are calculated with harder PAW data than usual, which can change the gradients at elements other than Re by about a tenth.", "Spin–orbit coupling is left out, which can move the gradients at and beside Re. In our tests it moved some heavy elements' by next to nothing, and Bi's in Bi₂Se₃ by over half.", "The gradients are those of the magnetic state, whose order, uneven filling of the orbitals or slight distortion can give a site a gradient or an asymmetry that the structure's symmetry forbids. Where it makes a site's atoms differ, the largest is given. An NQR line leaves out the hyperfine field of that order, which would split it.", "The remaining notes are on the crystal's structure and ground state.", "The magnetic orders were compared without spin–orbit coupling, which is strong on Re, and can change which is lowest.", "r²SCAN can choose the wrong magnetic order, or give one to a crystal that really has none."], "caution": "The crystal's structure or ground state is in some doubt; see the notes after the results.", "values": {"sites": {"Ba": {"Vzz_1e21_V_per_m2": 8.26, "asymmetry": 0.0, "isotope": "137Ba", "quadrupole_coupling_size_MHz": 47.1, "highest_NQR_line_MHz": 23.6}, "Re": {"Vzz_1e21_V_per_m2": -19.5, "asymmetry": 0.0, "Vzz_axis": "along c", "isotope": "187Re", "quadrupole_coupling_size_MHz": 913, "highest_NQR_line_MHz": 274}, "F1": {"Vzz_1e21_V_per_m2": 18.3, "asymmetry": 0.17}, "F2": {"Vzz_1e21_V_per_m2": 16.9, "asymmetry": 0.16}}}, "structure": {"origin_choice": 2, "cell": {"a": 7.249, "c": 4.915}, "sites": [["Ba", "2a", 0.75, 0.25, 0], ["Re", "2c", 0.25, 0.25, 0.397], ["F", "8i", 0.25, 0.0219, 0.5968], ["F", "8j", 0.0911, 0.0911, 0.1796]], "relaxed_in": "r²SCAN", "starting_structure": "a guess, made by putting other elements into another crystal's structure, and relaxing or resizing it with learned potentials"}, "ground_state": {"method": "r²SCAN", "program": "dft", "energy_above_hull_meV_per_atom": 0, "magnetic_order": "antiferromagnetic"}, "notes_on_the_results": {"notes": ["By Löwdin's projections, Re's d orbitals hold 4.18 electrons, and dxy + dx²−y² − (dxz + dyz)/2 − dz² is −0.48, with z along the axis of Vzz. These counts move charge from anions to cations, so they compare only between sites with like neighbours, and to about 0.03 electron. A positive imbalance makes Vzz more positive, but uneven p orbitals, which aren't counted, often outweigh it.", "The remaining notes are on the crystal's structure and ground state.", "Without a U, the gap in r²SCAN of a compound with moments on an open d shell can be several times too narrow."]}, "run_times": {"this_property": ["r²SCAN single point with electric field gradients (40 atoms, 72 k-points, spin-polarised, 800 eV cutoff): 59 s on 16 vCPUs (AMD EPYC).", "r²SCAN single point (40 atoms, 72 k-points, spin-polarised): 43 s on 16 vCPUs (Intel Xeon).", "Together these used 27 vCPU-minutes."]}}